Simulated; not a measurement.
{"formula": "In2Te2Se", "space_group": "I4_1md", "property": "refractive index and optical absorption", "method": {"name": "r²SCAN+rVV10 by independent particles, moved to HSE06's gap, without excitons, local fields, phonons or spin–orbit coupling", "program": "dft", "known_error": "In our tests on 54 crystals with direct gaps over 1.2 eV, it missed the refractive index measured below the gap by 3% on average, while Abbe numbers were about a quarter too high, and absorption near the edge was often only half the measured."}, "notes": ["If p, d or f levels of Te form a band edge, spin–orbit coupling mixes them, which can shrink the spread between polarisations.", "The onsets share the error of HSE06's gap. In our tests on 150 semiconductors to which it gave 1 to 4 eV, HSE06 missed the measured gap by 0.3 eV on average, and was up to about 1 eV too narrow in ionic ones.", "The remaining notes are on the crystal's structure and ground state.", "The gap in r²SCAN+rVV10 is typically 20 to 30% too narrow, by our tests.", "With spin–orbit coupling a gap in r²SCAN+rVV10 is usually too narrow, so it needn't be nearer the real one than the gap without."], "caution": "Some of these results are doubtful; see the notes after them.", "values": {"refractive_index_at_long_wavelengths": 2.52, "electronic_permittivity": 6.34, "refractive_index_at_589_nm": 2.9, "refractive_index_at_589_nm_by_polarisation": {"across c": 2.97, "along c": 2.77}, "birefringence_at_long_wavelengths": 0.02, "birefringence_at_589_nm": 0.197, "abbe_number": null, "onset_of_direct_absorption_at_1_per_μm_eV": 1.97, "onset_above_band_gap_eV": 0.06, "onset_of_direct_absorption_at_10_per_μm_eV": 2.85, "direct_absorption_at_589_nm_per_μm": 2.0, "efficiency_of_an_ideal_solar_cell_0.5_μm_thick_by_direct_absorption_percent": 22.4}, "structure": {"cell": {"a": 7.917, "c": 12.769}, "sites": [["In", "8b", 0, 0.2413, 0], ["Te", "8b", 0, 0.2371, 0.2191], ["Se", "4a", 0, 0, 0.6315]], "relaxed_in": "r²SCAN+rVV10", "starting_structure": "a calculated one from the Alexandria database"}, "ground_state": {"method": "r²SCAN+rVV10", "program": "dft", "energy_above_hull_meV_per_atom": 83, "magnetic_order": "none"}, "notes_on_the_results": {"notes": ["Every transition is moved up by 0.42 eV, which makes the least direct gap 1.91 eV, as in HSE06. That is also its band gap.", "The transition across r²SCAN+rVV10's least direct gap, at Γ, is allowed: its Kane energy 2|p|²/m is 3.46 eV, as a mean over polarisations (5.2 across c and 0.00 along c). That is summed over the 2 transitions within about 0.03 eV of the lowest.", "Some polarisation reaches 1 per μm at 1.94 eV, and at 2.53 eV all of them do, a spread of 0.59 eV. By axis, it is first reached at 1.94 eV across c and 2.53 eV along c.", "Up to 9 eV, the mean ε₂, smoothed, has a peak of 11 at 5.1 eV.", "Light of 589 nm lies above the direct gap, so the index there is the real part of a complex one, which we haven't tested and which can change fast with the wavelength. The mean index rises by 0.0844 from 656 to 486 nm, for an Abbe number of 22.6, which doesn't count, since the crystal absorbs at or near those wavelengths.", "Sunlight (AM1.5G) offers 16.7 mA/cm² above the band gap of 1.91 eV, of which a film 500 nm thick on a mirror, with no reflection at its front, absorbs 15.1. With only the radiative loss of a perfect absorber with that gap, a film's efficiency would be 22.4%.", "Spin–orbit coupling, which is left out, narrows the least direct gap by 0.16 eV, and may move the onsets by as much. The absorption at 589 nm could then be much stronger."]}, "run_times": {"this_property": ["HSE06 single point with band energies (10 atoms, 75 k-points, bands at 2 k-points): 1.8 min on 16 vCPUs (AMD EPYC).", "r²SCAN+rVV10 single point with independent-particle optics, 2 runs (10 atoms, 75 k-points): 47 s (1 k-point for the optics, 19 empty bands) and 9.2 min (67 empty bands) on 4 vCPUs (AMD EPYC).", "Together these used 69 vCPU-minutes."]}}